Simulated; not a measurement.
{"formula": "Hf2ON2", "space_group": "P1", "property": "orbital make-up of the electronic states", "method": {"name": "r²SCAN, with Löwdin's projections of the states", "program": "our DFT code", "known_error": "In our tests on 61 crystals, our DFT code and VASP agreed within 0.05 eV on a centre and 1 point on a share nine times in ten, but another choice of orbitals often changes a share by 10 to 60% of itself, and typically moves a centre by 0.1 eV, or by 0.3 for an early metal's d and 0.7 for a metal's p."}, "notes": ["Our DFT code projects the states on free atoms' orbitals, made orthogonal by Löwdin's method, and our own script averages over energy, so counts and shares are approximate.", "A shell's centre is the mean energy of the middle 80% of its filled states, over all its element's atoms, and its marks are the means around their 10% and 90% points. Its count includes its share of the bonds, so a formally empty shell has one too.", "What a shell has below the lowest energy that is counted, as in the 2s bands of N, O and F, is left out, so its count can be short.", "Energies are from the valence-band top, and states are counted down to −12 eV. A shell may have gaps between its marks, so its centre is a mean and needn't be a level. Weight in a distant band can pull a mark far out, and the centre too.", "The shares of the highest filled and the lowest empty state are means over any states that are degenerate with them. Those within 0.3 eV can differ, since a flatter band nearby can outweigh that state.", "The rest of the states lies in shells that aren't named, such as most elements' outer s, or in no orbital, as between the atoms. Most metals' empty p shells aren't projected on, so their neighbours' counts and shares take in part of that weight.", "These states are calculated without spin–orbit coupling, which would split Hf 5d.", "The remaining notes are on the crystal's structure and ground state.", "The gap in r²SCAN is typically 20 to 30% too narrow, by our tests."], "caution": "The crystal's structure or ground state is in some doubt; see the notes after the results.", "structure": {"cell": {"a": 8.681, "b": 8.705, "c": 8.712, "alpha": 109.54, "beta": 109.54, "gamma": 109.22}, "sites": [["Hf", "1a", 0, 0, 0], ["Hf", "1a", 0.0004, 0.5081, 0.494], ["Hf", "1a", 0.0399, 0.3023, 0.8128], ["Hf", "1a", 0.2172, 0.2576, 0.5354], ["Hf", "1a", 0.2505, 0.0463, 0.7817], ["Hf", "1a", 0.2579, 0.5555, 0.2785], ["Hf", "1a", 0.2831, 0.8266, 0.0201], ["Hf", "1a", 0.4679, 0.7937, 0.7494], ["Hf", "1a", 0.4982, 0.5835, 0.0682], ["Hf", "1a", 0.5049, 0.0779, 0.5669], ["Hf", "1a", 0.5296, 0.2898, 0.3021], ["Hf", "1a", 0.7072, 0.7572, 0.5239], ["Hf", "1a", 0.7605, 0.044, 0.2793], ["Hf", "1a", 0.762, 0.5521, 0.79], ["Hf", "1a", 0.7959, 0.3377, 0.0407], ["Hf", "1a", 0.9773, 0.8036, 0.2574], ["O", "1a", 0.0123, 0.2694, 0.0521], ["O", "1a", 0.2692, 0.511, 0.5219], ["O", "1a", 0.4796, 0.3211, 0.5378], ["O", "1a", 0.5127, 0.0367, 0.3198], ["O", "1a", 0.5247, 0.0771, 0.8287], ["O", "1a", 0.7043, 0.5313, 0.0054], ["O", "1a", 0.7987, 0.5524, 0.5578], ["O", "1a", 0.9812, 0.0149, 0.7383], ["N", "1a", 0.0215, 0.7666, 0.018], ["N", "1a", 0.0237, 0.5849, 0.2892], ["N", "1a", 0.2022, 0.7701, 0.7402], ["N", "1a", 0.2251, 0.0041, 0.5117], ["N", "1a", 0.2384, 0.5778, 0.0429], ["N", "1a", 0.2844, 0.088, 0.0521], ["N", "1a", 0.3038, 0.3181, 0.8185], ["N", "1a", 0.482, 0.5022, 0.2765], ["N", "1a", 0.4884, 0.8196, 0.5069], ["N", "1a", 0.5256, 0.8088, 0.0102], ["N", "1a", 0.7179, 0.7798, 0.7887], ["N", "1a", 0.7314, 0.2695, 0.2291], ["N", "1a", 0.7705, 0.8212, 0.3322], ["N", "1a", 0.7815, 0.3041, 0.7715], ["N", "1a", 0.9832, 0.288, 0.5551], ["N", "1a", 0.9935, 0.0622, 0.2472]], "relaxed_in": "r²SCAN", "starting_structure": "a calculated one from the Materials Project"}, "values": {"filled_shells": {"Hf 5d": {"electrons_per_atom": 1.9, "centre_eV": -3.43, "lower_mark_eV": -5.4, "upper_mark_eV": -1.3}, "O 2p": {"electrons_per_atom": 5.0, "centre_eV": -4.27, "lower_mark_eV": -5.6, "upper_mark_eV": -1.9}, "N 2p": {"electrons_per_atom": 4.2, "centre_eV": -2.26, "lower_mark_eV": -4.3, "upper_mark_eV": -0.6}}, "shares_within_0.3_eV_of_the_valence_band_top_percent": {"N 2p": 82, "Hf 5d": 9, "O 2p": 5, "the rest": 5}, "shares_within_0.3_eV_of_the_conduction_band_bottom_percent": {"Hf 5d": 89, "N 2p": 6, "O 2p": 2, "the rest": 3}, "shares_of_the_highest_filled_state_percent": {"N 2p": 84, "Hf 5d": 7, "O 2p": 5, "the rest": 4}, "shares_of_the_lowest_empty_state_percent": {"Hf 5d": 91, "N 2p": 5, "O 2p": 2, "the rest": 2}}, "ground_state": {"method": "r²SCAN", "program": "our DFT code", "energy_above_hull_meV_per_atom": 6, "magnetic_order": "none"}, "notes_on_the_results": {"notes": ["The remaining notes are on the crystal's structure and ground state.", "The crystal lies 6 meV per atom above another structure of this formula, one from the Materials Project in space group P1 too but with its atoms arranged differently."]}, "run_times": {"this_property": ["Our DFT code, r²SCAN single point with density of states (40 atoms, 4×4×4 k-mesh, 8×8×8 k-mesh for the density of states): 20 min on 16 vCPUs (Intel Xeon)."]}}